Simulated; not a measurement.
{"formula": "NiP", "space_group": "Cmc2_1", "property": "core-level shift in X-ray photoemission", "of": {"line": "Ni 2p", "reference": "NiAl, in space group 221"}, "method": {"name": "r²SCAN without spin–orbit coupling, with a core electron lifted to the Fermi level on one atom in a supercell of 48 atoms, and the valence electrons relaxed (ΔSCF). Our own script subtracts the reference crystal's result", "program": "VASP 6.6.1", "known_error": "In our tests on 43 lines of metals it missed the measured shifts by 0.3 eV on average, and Pd's and Pt's in intermetallics were about 0.6 too high."}, "notes": ["The sites of Ni are numbered as the structure lists them, and a value without a site is the mean over its atoms.", "A positive shift is a higher binding energy than the reference's. The initial-state part is from the level's depth in the ground state, and the screening part is positive where the hole is screened less well than in the reference. Satellites, vibrations and surfaces are left out.", "The level's depth is from the crystal's own cell, and the screening part from two runs of the supercell with the same settings, with the hole and without. There the hole's atom is a species of its own, and the others may have softer PAW files.", "The reference was calculated at its measured structure."], "values": {"binding_energy_from_the_fermi_level_eV": 853.3, "binding_energy_shift_eV": 0.5, "initial_state_part_eV": 0.65, "screening_part_eV": -0.14, "binding_energy_from_the_fermi_level_by_site_eV": {"Ni1": 853.4, "Ni2": 853.26}, "binding_energy_shift_by_site_eV": {"Ni1": 0.6, "Ni2": 0.46}, "initial_state_part_by_site_eV": {"Ni1": 0.76, "Ni2": 0.59}, "screening_part_by_site_eV": {"Ni1": -0.16, "Ni2": -0.13}, "counted_from": "the Fermi level", "reference_counted_from": "the Fermi level"}, "structure": {"cell": {"a": 10.098, "b": 5.89, "c": 4.941}, "sites": [["Ni", "4a", 0, 0.0527, 0], ["Ni", "8b", 0.1463, 0.4437, 0.0303], ["P", "4a", 0, 0.3115, 0.3423], ["P", "8b", 0.1602, 0.1876, 0.6934]], "relaxed_in": "r²SCAN", "starting_structure": "a calculated one from the Materials Project"}, "ground_state": {"method": "r²SCAN", "program": "our DFT code", "energy_above_hull_meV_per_atom": 45, "magnetic_order": "none"}, "notes_on_the_results": {"notes": ["The remaining notes are on the crystal's structure and ground state.", "Another structure of this formula, a measured one (COD 1537574) in space group Pbca, lies 28 meV per atom below the crystal."]}, "run_times": {"this_property": ["VASP, r²SCAN ground state with its core levels, 2 runs: 33 s (2 atoms, 8,788 k-points) and 3.8 min (12 atoms, 600 k-points) on 16 vCPUs.", "VASP, r²SCAN ΔSCF core-level binding energy from a ground state and a core-hole run, 3 runs: from 3.7 min (32 atoms, 4×4×4 k-mesh) to 25 min (48 atoms, 45 k-points) on 16 vCPUs, summing to 43 min.", "Together these used 13 vCPU-hours.", "Its runs, timed or not, include those on its reference."]}}